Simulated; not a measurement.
{"formula": "ScSiTe3", "space_group": "P-31m", "property": "point defect", "of": {"defect": "Br on Te's site"}, "method": {"name": "HSE06 supercell at one k-point, with the atoms held where r²SCAN+rVV10 left them after a search in PBEsol, and corrected for its size", "program": "VASP 6.6.1, with our DFT code for the band gap and the permittivities, and pydefect 0.10.1 for the correction", "known_error": "Twenty donors' levels were 0.13 eV from measured ones on average, but the eight deeper than 0.1 eV were 0.3 off and the worst 1.2."}, "notes": ["Charges from +1 to −1 were calculated, in a supercell of 50 atoms whose images lie 10.0 Å apart. There, at one mean-value k-point, away from Γ, VASP relaxed eleven defect structures with PBEsol, and then, with r²SCAN+rVV10, the best at each charge that the defect held. A relaxation stops, often at its first step in the second functional, once it is predicted to gain under 4 meV more in the first or 8 meV in the second, and that gain is counted. One that runs out of steps may have up to 50 meV left. The size correction (after Kumagai and Oba) uses a static permittivity of 7.0 to 15.7 by axis.", "Only the nearest neighbours are listed, so longer bonds may be left out.", "The remaining notes are on the crystal's structure and ground state.", "Without spin–orbit coupling, a narrow gap in r²SCAN+rVV10 of a compound of Sb, Te, Hg or Tl can be too wide as well as too narrow.", "With spin–orbit coupling a gap in r²SCAN+rVV10 is usually too narrow, so it needn't be nearer the real one than the gap without."], "values": {"host_band_gap_eV": 1.24, "stable_charges": [1, -1], "further_charges_may_be_stable": true, "transition_levels": [{"charges": "+1/-1", "above_valence_band_eV": 1.1, "below_conduction_band_eV": 0.14}]}, "structure": {"cell": {"a": 7.023, "c": 7.161}, "sites": [["Sc", "2c", "1/3", "2/3", 0], ["Si", "2e", 0, 0, 0.1596], ["Te", "6k", 0.3433, 0, 0.2591]], "relaxed_in": "r²SCAN+rVV10", "starting_structure": "a guess, made by putting other elements into another crystal's structure, and relaxing or resizing it with learned potentials"}, "ground_state": {"method": "r²SCAN+rVV10", "program": "our DFT code", "energy_above_hull_meV_per_atom": 0, "magnetic_order": "none"}, "notes_on_the_results": {"notes": ["VASP then ran HSE06 on three of the defect's structures and on the perfect cell, with the atoms held. Those are the states that were stable in r²SCAN or might become so, and the hybrid hasn't tested any other charge. The valence-band top is the perfect cell's highest level, moved by r²SCAN's step from its k-point to the true top, and the gap of 1.2 eV is HSE06's by our DFT code. These values leave out spin–orbit coupling, which narrows the ground state's gap by 0.24 eV.", "As the Fermi level rises through the gap, the defect's charge goes from +1 to −1. (+1/−1) lies 1.10 eV above the valence-band top and 0.14 eV below the conduction-band bottom. It takes more than one electron at once, but there the charge 0 lies 0.09 eV higher by a hydrogen-like estimate, so near that a negative U isn't shown.", "Counting from the valence-band top, the study from r²SCAN+rVV10's energies, in the same gap, has (+1/−1) at 1.02 eV.", "At a charge of +1, it has 1 Si at 2.47 Å and 2 Sc at 2.94 Å, where Te had 1 Si at 2.51 Å and 2 Sc at 2.96 Å, and lies 0.3 Å off the site. At a charge of −1, it has 2 Sc at 2.68 Å, where Te had 1 Si at 2.51 Å and 2 Sc at 2.96 Å (of which 1 Si is now 3.79 Å away), and lies 0.4 Å off the site, and one Si atom has moved 1.3 Å away from the defect's site.", "At a charge of −1 the extra electrons spread widely from each of the search's usual starting structures that settled in PBEsol, whose conduction band lies too low. So four distorted starting structures were relaxed again at a k-point where that band lies 0.07 eV higher. The lowest structure that kept those electrons localised was relaxed in r²SCAN+rVV10 at the usual k-point, and kept them there too."]}, "run_times": {"this_property": ["Our DFT code, r²SCAN single point, 2 runs (10 atoms): 10 s (150 k-points) and 14 s (4×4×4 k-mesh) on 4 vCPUs.", "Our DFT code, r²SCAN single point with band energies (10 atoms, 81 k-points, bands at 66 k-points): 8 s on 16 vCPUs (AMD EPYC).", "Our DFT code, r²SCAN single point with band energies, 4 runs (10 atoms): from 11 s (4×4×4 k-mesh, bands at 4 k-points) to 22 s (81 k-points, bands at 35 k-points) on 4 vCPUs, summing to 62 s.", "Our DFT code, HSE06 single point with band energies (10 atoms, 4×4×4 k-mesh, bands at 4 k-points): 1.7 min on 16 vCPUs (AMD EPYC).", "Our DFT code, r²SCAN DFPT Γ-point phonons, permittivity and Born charges with their ground state (10 atoms, 81 k-points, further k-points of its own for the field's response): 59 s on 16 vCPUs (AMD EPYC).", "pydefect, finite-size charge corrections, 13 runs: 2 to 4 s each on 4 vCPUs (AMD EPYC), summing to 33 s.", "Its runs, timed or not, include those on the perfect crystal, and the semilocal search for the defect's structures."]}}